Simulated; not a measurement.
{"formula": "Ca2PtZn5", "space_group": "Cmcm", "property": "Bader charges", "method": {"name": "r²SCAN, with Bader's analysis of the density", "program": "our DFT code", "known_error": "In our tests on over 100 crystals, our DFT code's and VASP's mean charges of an element differed by 0.01 e in the median, and by about 0.3 e at most, in perchlorates, where our DFT code's match a calculation with all the electrons."}, "notes": ["Sites are numbered by element in the order of the structure's list, and are given only where an element's atoms differ by 0.05 e or more.", "A Bader charge is not an oxidation state: in a salt it's usually smaller, and in an alloy it also counts how the atoms share the space.", "Our own script averages the atoms' charges, and gives any maximum of the density on a bond between two like atoms of a non-metal or metalloid to those atoms.", "Electrons between the atoms, as in an electride, count as an atom's unless the density has a maximum there.", "The values leave out spin–orbit coupling."], "values": {"mean_charges_e": {"Ca": 1.41, "Pt": -1.51, "Zn": -0.26}, "charges_of_unlike_sites_e": {"Ca1": 1.44, "Ca2": 1.37, "Zn1": -0.04, "Zn2": -0.38, "Zn3": -0.25}, "mean_basin_volumes_Å3": {"Ca": 13.9, "Pt": 32.5, "Zn": 18.6}}, "structure": {"cell": {"a": 4.317, "b": 15.892, "c": 8.925}, "sites": [["Ca", "4a", 0, 0, 0], ["Ca", "4c", 0, 0.1914, 0.25], ["Pt", "4c", 0, 0.5581, 0.25], ["Zn", "4c", 0, 0.3986, 0.25], ["Zn", "8f", 0, 0.188, 0.6109], ["Zn", "8f", 0, 0.3476, 0.5196]], "relaxed_in": "r²SCAN", "starting_structure": "a calculated one from the Alexandria database"}, "ground_state": {"method": "r²SCAN", "program": "our DFT code", "energy_above_hull_meV_per_atom": 61, "magnetic_order": "none"}, "run_times": {"this_property": ["Our DFT code, r²SCAN single point with Bader charges (16 atoms, 288 k-points): 43 s on 16 vCPUs (Intel Xeon)."]}}